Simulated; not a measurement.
{"formula": "Zr4NiP", "space_group": "P4/mcc", "property": "phonon-limited electrical resistivity", "method": {"name": "Harmonic phonons and their coupling to the electrons by linear response in r²SCAN, without spin–orbit coupling, and then the Boltzmann equation, whose result our own script scales to the converged plasma energy", "program": "dft", "known_error": "In our tests it gave 0.35 to 1.6 times the measured resistivities of 37 compounds, and typically 0.85 times."}, "notes": ["The mesh of phonons stands for a supercell 13 Å wide. The electrons' smearing of 0.4 eV, with which the phonons were calculated, can hide a weak charge-density wave. For the sums over the Fermi surface, the phonons and their coupling were interpolated onto a much denser mesh.", "The resistivity that is given without an axis is the inverse of the conductivity's mean over directions, the mean free path is a mean too, and the plasma energy a root mean square.", "In our tests on 20 superconductors, λ in r²SCAN was typically 1.5 times the value inferred from experiment."], "caution": "Some of these results are doubtful; see the notes after them.", "structure": {"cell": {"a": 6.45, "c": 5.35}, "sites": [["Zr", "8m", 0.1589, 0.3384, 0], ["Ni", "2a", 0, 0, 0.25], ["P", "2c", 0.5, 0.5, 0.25]], "relaxed_in": "r²SCAN", "starting_structure": "a calculated one from the Materials Project"}, "values": {"resistivity_300K_microohm_cm": 90, "resistivity_by_axis_300K_microohm_cm": {"a": 100, "c": 70}, "resistivity_rise_300K_percent_per_K": 0.36, "resistivity_77K_microohm_cm": 14, "resistivity_of_8nm_wire_along_best_of_three_axes_300K_microohm_cm": 81, "current_weighted_mean_free_path_300K_nm": 2.4, "drude_lifetime_300K_fs": 7.2, "electronic_thermal_conductivity_by_wiedemann_franz_300K_W_per_m_K": 8.2, "plasma_energy_eV": 2.7, "plasma_energy_by_axis_eV": {"a": 2.5, "c": 3.1}, "root_mean_square_fermi_speed_1e6_m_per_s": 0.26, "states_of_both_spins_at_fermi_level_per_eV_per_atom": 0.81, "electron_phonon_coupling_lambda": 0.58, "transport_electron_phonon_coupling": 0.59, "phonon_energy_below_which_half_of_the_transport_coupling_lies_meV": 18, "phonon_energy_below_which_half_of_the_resistivity_at_77K_lies_meV": 16}, "ground_state": {"method": "r²SCAN", "program": "dft", "energy_above_hull_meV_per_atom": 84, "magnetic_order": "none"}, "notes_on_the_results": {"notes": ["In μΩ cm, the resistivity is 1207 times the transport coupling, λ_tr, over the square of the plasma energy in eV, times 0.96 for how fully 300 K excites the phonons, and times 0.99 for the rest: the current favours the states that scatter least, and the bands change within kT of the Fermi level. The rise with temperature and the value at 77 K are by Ziman's formula, which at 77 K lay 10 to 80% above the full Boltzmann equation in our tests.", "The mean free path is so short that a real crystal's resistivity would begin to saturate, below the value given. The wire is a square one along c, the best of three directions at right angles, whose walls scatter every electron diffusely. Wires in other directions may differ: in our two tests on cubic metals, they gave up to 7% more in NiAl, and about twice as much in ReO₃.", "The mean free path isn't scaled to the converged plasma energy, and its convergence with the mesh for the Fermi surface wasn't checked. With an eighth of the points on the mesh for the Fermi surface, the resistivity comes out within 1%, and the wire's differs by under 1%. The full mesh's density of states is within 3% of the converged one. The phonons' own mesh wasn't refined. At q = (0.5, 0, 0) and q = (0.5, 0, 0.5) in the reciprocal axes of the cell that is given, where a distortion would double the primitive cell, the phonons are merely interpolated, so an instability there could be missed."]}, "run_times": {"this_property": ["r²SCAN single point, 2 runs (12 atoms): 6 s (48 k-points) and 25 s (384 k-points) on 4 vCPUs.", "r²SCAN relaxation (12 atoms, 160 k-points, 4 steps): 7 s on 16 vCPUs (AMD EPYC).", "r²SCAN DFPT electron–phonon coupling with its ground state, Boltzmann resistivity and Eliashberg equations (12 atoms, 216 k-points, 8-point q-mesh, 4,096-point fine k- and q-mesh): 84 min on 60 vCPUs (Intel Xeon).", "Together these used 84 vCPU-hours."]}}